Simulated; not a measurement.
{"formula": "BiSc2WO8", "space_group": "Cmmm", "property": "plasma frequency and Fermi velocity", "method": {"name": "r²SCAN", "program": "The DFT code and BoltzTraP2 26.3.1", "known_error": "In our tests on 28 metals, its plasma frequencies missed the measured ones by 13% in the median and were mostly too high, most of all in the magnets Fe and FeSn, at 1.7 and 2.6 times the measured."}, "notes": ["BoltzTraP2 interpolated the bands from 604 irreducible k-points. The sums over the Fermi surface are at 300 K, without spin–orbit coupling. The plasma frequency is Drude's, unscreened. All electrons are taken to have one mean free path λ, which isn't calculated. Correlations that make electrons heavier are left out."], "caution": "Some of these results are doubtful; see the notes after them.", "values": {"plasma_frequency_eV": 2.79, "rms_fermi_velocity_1e5_m_per_s": 5.22, "resistivity_times_mean_free_path_1e-16_ohm_m2": 35.0, "lowest_plasma_frequency_eV": 0.15, "highest_plasma_frequency_eV": 3.56, "resistivity_times_mean_free_path_along_best_axis_1e-16_ohm_m2": 23.2, "resistivity_times_mean_free_path_along_worst_axis_1e-16_ohm_m2": null}, "structure": {"cell": {"a": 6.708, "b": 6.864, "c": 6.525}, "sites": [["Bi", "2a", 0, 0, 0], ["Sc", "4l", 0, 0.5, 0.2574], ["W", "2d", 0, 0, 0.5], ["O", "4g", 0.3178, 0, 0], ["O", "4h", 0.2869, 0, 0.5], ["O", "8n", 0, 0.1912, 0.2835]], "relaxed_in": "r²SCAN", "starting_structure": "a calculated one from the Alexandria database"}, "ground_state": {"method": "r²SCAN", "program": "dft", "energy_above_hull_meV_per_atom": 81, "magnetic_order": "none"}, "notes_on_the_results": {"notes": ["The plasma frequency is 3.56 eV along c, 3.28 along a and 0.15 along b, with a root mean square of 2.79. On their own k-mesh, these sums have 0.14 states per eV and atom at the Fermi level.", "The resistivity times λ is 23.2 × 10⁻¹⁶ Ω m² along c, 23.5 along a and 11000 along b, with a harmonic mean of 35.0. A product of over 999 isn't given as a value, since it is only rough, and the k-mesh's noise can make it far too low.", "A plasma frequency under 0.2 eV may be mostly the k-mesh's noise.", "The remaining notes are on the crystal's structure and ground state.", "The ground state's Fermi level lies about 1.0 eV below a gap of about 0.9 eV, with 1 hole between them for every 12 atoms."]}, "run_times": {"this_property": ["r²SCAN single point with band energies, 5 runs (12 atoms, 300 k-points): from 8 s (bands at 93 k-points) to 14 s (bands at 320 k-points) on 16 vCPUs (AMD EPYC), summing to 56 s.", "BoltzTraP2, band interpolation and Boltzmann transport, 3 runs (12 atoms, 1 band): from 2 s (93 irreducible k-points) to 3 s (604 irreducible k-points) on 4 vCPUs (AMD EPYC), summing to 7 s.", "Together these used 15 vCPU-minutes."]}}